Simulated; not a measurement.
{"property": "binding energies and charge levels of a defect pair", "host": "4H-SiC", "formula": "SiC", "space_group": "P6_3mc", "defect": "Si on a site of C next to Ti on a site of Si", "symbol": "Si_C–Ti_Si", "method": "The defects' values and the gaps are calculated by DFT, and not measured. The main ones are the hybrid HSE06's, with r²SCAN's beside them where those were obtained. The program is the DFT code, a plane-wave PAW code, at 420 eV, with one mean-value k-point in each supercell. In every functional the cell is held at r²SCAN's lattice, and the host's sites and the distances between them are r²SCAN's. At each charge r²SCAN relaxed many starts in the small cell (sites, bonds made or broken, spins and random moves), and the best of those in the main cell. HSE06 then relaxed the best few at the charges that might be stable, with further starts where a carrier might settle on one atom. In the main cell the lowest states' energies add r²SCAN's change from that k-point to a 2×2×2 mesh. Charged cells have Kumagai and Oba's correction (Phys. Rev. B 89, 195205), by our own code, with the static permittivity. Band edges are the perfect crystal's in the same functional, a hybrid's from a coarse mesh plus r²SCAN's change to a fine one, and they aren't shifted to the measured gap. As a check of the size, r²SCAN's lowest structures were relaxed again in the large cell. There is no spin–orbit coupling, dispersion term or vibrational energy. Each run's spin is collinear and fixed. Open shells with no net spin were tried only on dangling bonds in a covalent crystal, or where some moments had turned over by themselves. Holes on separate anions were mostly tried only with parallel spins, so their net spin is undecided.", "known_error": "Against 60 measured levels of pairs, most of them in Si and none a deep one in an oxide, this method's HSE06 missed by 0.09 eV on average and by at most 0.42, so close levels or spins may be in the wrong order, and 14 of the 60 came out metastable or at or beyond a band's edge. Against 18 measured binding energies HSE06 missed by 0.21 eV on average and by at most 0.74, nearly always binding too strongly. Other functionals' values weren't checked against measurements. Levels in wide-gap oxides and nitrides are probably less sure, since they move with the share of exact exchange. The large cell moved about 95% of r²SCAN's levels and bindings by 0.09 eV or less, though it tends to move a layered host's further. Searching 61 defects again, with three times the random moves, found a lower state in HSE06 for 5 of them, by 0.2 to 0.5 eV, and at 7 of 183 stable charges.", "definitions": "The two parts are nearest neighbours of their kinds of site, and an interstitial lies beside its partner or on an atom beside it. A binding energy is the separate parts' energy less the pair's, so it's positive where they attract. At a fixed charge the parts share it in the cheapest way that their counted states allow, which may leave a hole (h⁺) or an electron (e⁻) to the crystal. At a given Fermi level each has its own stable charge, and electrons come and go at that level. A neutral defect is the lowest of its neutral state and its charged ones with their carriers given to the crystal, at the band's edge or self-trapped. Each charge has the lowest sites, shape and spin that were found for it, so a level may join states on unlike sites. Levels are thermodynamic. Stable charges, structures and unlabelled values are HSE06's. A level at or just beyond an edge is of a localised state, and may lie inside the real gap, above all where HSE06's is too narrow. Another functional's values are for the same charges, from its own valence band, and may lie outside its own gap. They're left out where no such state was obtained in it, or its lowest isn't counted. A state isn't counted if a carrier has over 30% of its weight spread on the far half of the atoms, so shallow, hydrogen-like levels are missing, and such a donor or acceptor shows as charged across the gap. Nor is one in which the host breaks down at an extreme charge, by joining its anions with more holes than the parts bring or by further atoms leaving their sites, though most that have a milder charge's shape do count, as do most pairs with v_O at +2. Such states weren't searched in full. A state's energy is its cell's less the perfect cell's, with its electrons exchanged at the valence band's top and no reservoir for its atoms. Its nearest atoms are in Å from its middle. An atom's moment is the spin in its share of the cell, which can be a neighbour's dangling bond's. A small v is a vacancy.", "notes_with_values_in_HSE06_unless_they_name_another_method": ["Some of these results are doubtful; see the notes after them."], "band_gap_eV": {"HSE06": 3.14, "r2SCAN": 2.6}, "binding_energies": {"at_fixed_charge": [{"reaction": "Si_C(+1) + Ti_Si(0) + 2 h⁺ → Si_C–Ti_Si(+3)", "binding_eV": {"HSE06": 1.31}}, {"reaction": "Si_C(+1) + Ti_Si(0) → Si_C–Ti_Si(+1)", "binding_eV": {"HSE06": 0.77, "r2SCAN": 0.64, "r2SCAN_in_the_large_cell": 0.67}}, {"reaction": "Si_C(0) + Ti_Si(0) → Si_C–Ti_Si(0)", "binding_eV": {"HSE06": 0.38, "r2SCAN": 0.34, "r2SCAN_in_the_large_cell": 0.36}}, {"reaction": "Si_C(0) + Ti_Si(-1) → Si_C–Ti_Si(-1)", "binding_eV": {"HSE06": 0.47, "r2SCAN": 0.53, "r2SCAN_in_the_large_cell": 0.55}}], "by_fermi_level_in_HSE06": [{"fermi_level": "the valence band's top", "reaction": "Si_C(+1) + Ti_Si(0) → Si_C–Ti_Si(+3) + 2 e⁻", "binding_eV": {"HSE06": 1.31}}, {"fermi_level": "mid-gap", "reaction": "Si_C(0) + Ti_Si(0) → Si_C–Ti_Si(0)", "binding_eV": {"HSE06": 0.38}}, {"fermi_level": "the conduction band's bottom", "reaction": "Si_C(0) + Ti_Si(-1) → Si_C–Ti_Si(-1)", "binding_eV": {"HSE06": 0.47}}], "between_neutral_defects_in_HSE06": {"binding_eV": {"HSE06": 0.38}, "with_their_carriers_in_the_crystal": []}, "further_apart_in_r2SCAN": {"charge": 0, "about": "Some pairings beyond nearest neighbours, on the nearest pair's kinds of site, each relaxed once at its spin, with no search. A negative energy means that it's bound more strongly.", "pairings": [{"sites_apart_Å": 3.15, "energy_above_the_nearest_pair_eV": {"r2SCAN": -0.16}}, {"sites_apart_Å": 3.61, "energy_above_the_nearest_pair_eV": {"r2SCAN": 0.27}}, {"sites_apart_Å": 4.4, "energy_above_the_nearest_pair_eV": {"r2SCAN": 0.37}}]}}, "stable_charges_in_HSE06": [3, 1, 0, -1], "charge_transition_levels": [{"transition": "(+3/+1)", "above_valence_band_eV": {"HSE06": 0.27, "r2SCAN": -0.21, "r2SCAN_in_the_large_cell": -0.25}, "below_conduction_band_in_HSE06_eV": 2.87}, {"transition": "(+1/0)", "above_valence_band_eV": {"HSE06": 0.69, "r2SCAN": 0.36, "r2SCAN_in_the_large_cell": 0.38}, "below_conduction_band_in_HSE06_eV": 2.45}, {"transition": "(0/-1)", "above_valence_band_eV": {"HSE06": 2.92, "r2SCAN": 2.56, "r2SCAN_in_the_large_cell": 2.53}, "below_conduction_band_in_HSE06_eV": 0.22}], "levels_of_metastable_charges_between": [{"transition": "(+3/+2)", "above_valence_band_eV": {"HSE06": 0.43, "r2SCAN": -0.19}, "below_conduction_band_in_HSE06_eV": 2.71}, {"transition": "(+2/+1)", "above_valence_band_eV": {"HSE06": 0.12, "r2SCAN": -0.23}, "below_conduction_band_in_HSE06_eV": 3.02}], "parts_alone": {"Si_C": {"stable_charges_in_HSE06": [1, 0], "charge_transition_levels": [{"transition": "(+1/0)", "above_valence_band_eV": {"HSE06": 0.3, "r2SCAN": 0.05, "r2SCAN_in_the_large_cell": 0.07}, "below_conduction_band_in_HSE06_eV": 2.84}]}, "Ti_Si": {"stable_charges_in_HSE06": [0, -1], "charge_transition_levels": [{"transition": "(0/-1)", "above_valence_band_eV": {"HSE06": 3.02, "r2SCAN": 2.75, "r2SCAN_in_the_large_cell": 2.72}, "below_conduction_band_in_HSE06_eV": 0.12}]}}, "states": [{"method": "HSE06, with r²SCAN's change to the finer mesh in its energy", "charge": 5, "stable_for_fermi_levels_eV": null, "net_spin_μB": 1, "structure": "One Si lies between the sites, with 4 C at 1.81 to 2.00 Å, 3 Si at 2.47 to 2.56 Å and 1 Ti at 2.61 Å. One Ti lies between the sites, with 3 C at 1.99 to 2.07 Å and 5 Si at 2.39 to 2.61 Å. A 4-fold site of Si is empty, 1.01 Å from the Si and 1.78 Å from the Ti. A 4-fold site of C is empty, 2.89 Å from the Si and 1.47 Å from the Ti. The two empty sites are 1.89 Å apart. Those two atoms are 2.61 Å apart. Its largest moments, in μB, are 0.54 on Ti, 0.11 on Si and 0.11 on Si.", "energy_eV": {"HSE06": -2243.516}, "of_which_Kumagai_Oba_correction_eV": 4.461}, {"method": "HSE06, with r²SCAN's change to the finer mesh in its energy", "charge": 4, "stable_for_fermi_levels_eV": null, "net_spin_μB": 0, "structure": "One Ti lies between the sites, with 3 C at 2.05 to 2.10 Å and 5 Si at 2.32 to 2.63 Å. A 4-fold site of C is empty, 1.40 Å from the Ti. Of the host's other atoms, these have drawn together: Si–Si from 3.08 to 2.48 Å, Si–Si from 3.08 to 2.56 Å, Si–Si from 3.08 to 2.48 Å and C–Si from 3.15 to 2.02 Å.", "energy_eV": {"HSE06": -2244.294}, "of_which_Kumagai_Oba_correction_eV": 3.01}, {"method": "HSE06, with r²SCAN's change to the finer mesh in its energy", "charge": 3, "stable_for_fermi_levels_eV": [0.0, 0.27], "net_spin_μB": 1, "structure": "One Si lies between the sites, with 4 C at 1.81 to 1.93 Å, 1 Ti at 2.29 Å and 3 Si at 2.41 to 2.45 Å. One Ti lies between the sites, with 6 Si at 2.25 to 2.81 Å and 4 C at 2.33 to 2.63 Å. A 4-fold site of Si is empty, 1.12 Å from the Si and 1.24 Å from the Ti. A 4-fold site of C is empty, 3.01 Å from the Si and 1.04 Å from the Ti. The two empty sites are 1.89 Å apart. Those two atoms are 2.29 Å apart. Its largest moments, in μB, are 0.58 on Ti, 0.10 on Si and 0.10 on Si.", "energy_eV": {"HSE06": -2244.489}, "of_which_Kumagai_Oba_correction_eV": 1.75, "nearest_atoms": ["Si -0.18 0.10 -1.58", "Ti 0.43 -0.24 0.60", "C -1.70 0.98 -1.14", "C -0.12 -1.72 -1.14", "C 1.43 0.95 -1.14", "Si -1.69 -0.79 2.09", "Si -0.17 1.86 2.10", "C -0.14 0.07 -3.50", "Si 1.64 -0.95 2.37", "Si -1.82 1.04 -3.07", "Si 1.54 1.02 -3.06", "Si -0.12 -1.85 -3.06", "C 2.91 0.06 1.42", "C 1.39 -2.55 1.41"], "next_state_found": {"method": "HSE06, with r²SCAN's change to the finer mesh in its energy", "higher_by_eV": {"HSE06": 0.04}, "net_spin_μB": 3, "structure": "One Si lies between the sites, with 4 C at 1.83 to 1.94 Å, 1 Ti at 2.34 Å and 3 Si at 2.43 to 2.48 Å. One Ti lies between the sites, with 3 C at 2.19 to 2.53 Å and 6 Si at 2.34 to 2.80 Å. A 4-fold site of Si is empty, 1.10 Å from the Si and 1.32 Å from the Ti. A 4-fold site of C is empty, 2.99 Å from the Si and 1.03 Å from the Ti. The two empty sites are 1.89 Å apart. Those two atoms are 2.34 Å apart. Its largest moments, in μB, are 1.82 on Ti, 0.21 on Si and 0.20 on Si."}}, {"method": "HSE06, with r²SCAN's change to the finer mesh in its energy", "charge": 2, "stable_for_fermi_levels_eV": null, "net_spin_μB": 0, "structure": "One Ti lies 0.97 Å from a 4-fold site of Si, with 4 C at 1.94 to 2.06 Å and 4 Si at 2.51 to 2.60 Å. One Si lies on a 4-fold site of C, with 3 Si at 2.20 to 2.21 Å and 1 Ti at 2.60 Å. Those two atoms are 2.60 Å apart.", "energy_eV": {"HSE06": -2244.06}, "of_which_Kumagai_Oba_correction_eV": 0.862}, {"method": "HSE06, with r²SCAN's change to the finer mesh in its energy", "charge": 1, "stable_for_fermi_levels_eV": [0.27, 0.69], "net_spin_μB": 1, "structure": "One Ti lies 0.85 Å from a 4-fold site of Si, with 4 C at 1.97 to 2.16 Å and 4 Si at 2.49 to 2.57 Å. One Si lies on a 4-fold site of C, with 3 Si at 2.19 to 2.20 Å and 1 Ti at 2.49 Å. Those two atoms are 2.49 Å apart. Its largest moments, in μB, are 0.37 on Si and 0.22 on Ti.", "energy_eV": {"HSE06": -2243.944}, "of_which_Kumagai_Oba_correction_eV": 0.274, "nearest_atoms": ["Ti 0.00 0.00 -1.25", "Si 0.00 0.00 1.25", "C 0.00 -1.96 -1.05", "C -1.70 0.97 -1.05", "C 1.70 0.98 -1.05", "C 0.00 0.00 -3.41", "Si 0.00 2.00 2.15", "Si 1.73 -0.99 2.15", "Si -1.74 -1.00 2.15", "Si 0.00 -1.92 -2.95", "Si -1.66 0.96 -2.95", "Si 1.67 0.96 -2.95"]}, {"method": "HSE06, with r²SCAN's change to the finer mesh in its energy", "charge": 0, "stable_for_fermi_levels_eV": [0.69, 2.92], "net_spin_μB": 0, "structure": "One Si lies on a 4-fold site of C, with 3 Si at 2.18 Å and 1 Ti at 2.35 Å. One Ti lies 0.74 Å from a 4-fold site of Si, with 4 C at 1.98 to 2.32 Å and 4 Si at 2.35 to 2.64 Å. Those two atoms are 2.35 Å apart.", "energy_eV": {"HSE06": -2243.256}, "of_which_Kumagai_Oba_correction_eV": 0, "nearest_atoms": ["Si 0.00 0.00 1.18", "Ti 0.00 0.00 -1.18", "C 0.00 -1.98 -1.14", "C -1.72 0.99 -1.14", "C 1.72 0.99 -1.13", "Si 0.00 1.97 2.12", "Si 1.70 -0.98 2.12", "Si -1.71 -0.98 2.12", "C 0.00 0.00 -3.50", "Si 0.00 -1.90 -3.00", "Si -1.65 0.95 -3.00", "Si 1.65 0.95 -3.00"], "next_state_found": {"method": "HSE06", "higher_by_eV": {"HSE06": 0.53}, "net_spin_μB": 0, "structure": "One Si lies on a 4-fold site of C, with 3 Si at 2.18 to 2.19 Å and 1 Ti at 2.33 Å. One Ti lies 0.70 Å from a 4-fold site of Si, with 3 C at 1.97 to 1.99 Å and 3 Si at 2.33 to 2.64 Å. Those two atoms are 2.33 Å apart."}}, {"method": "HSE06, with r²SCAN's change to the finer mesh in its energy", "charge": -1, "stable_for_fermi_levels_eV": [2.92, 3.14], "net_spin_μB": 1, "structure": "One Si lies on a 4-fold site of C, with 3 Si at 2.17 to 2.18 Å and 1 Ti at 2.35 Å. One Ti lies 0.73 Å from a 4-fold site of Si, with 4 C at 1.98 to 2.36 Å and 4 Si at 2.35 to 2.64 Å. Those two atoms are 2.35 Å apart. Its largest moments, in μB, are 0.64 on Ti.", "energy_eV": {"HSE06": -2240.333}, "of_which_Kumagai_Oba_correction_eV": 0.056, "nearest_atoms": ["Si 0.02 -0.01 1.17", "Ti -0.02 0.01 -1.17", "C -1.74 1.00 -1.16", "C 0.03 -2.04 -1.17", "C 1.79 1.00 -1.17", "Si 0.03 1.95 2.12", "Si -1.67 -1.00 2.12", "Si 1.72 -0.99 2.11", "C 0.04 -0.02 -3.53", "Si -1.60 0.92 -3.01", "Si 0.02 -1.90 -3.00"]}, {"method": "HSE06, with r²SCAN's change to the finer mesh in its energy", "charge": -2, "stable_for_fermi_levels_eV": null, "net_spin_μB": 2, "structure": "One Si lies 0.30 Å from a 4-fold site of C, with 3 Si at 2.17 to 2.18 Å and 1 Ti at 2.37 Å. One Ti lies 0.78 Å from a 4-fold site of Si, with 4 C at 2.06 to 2.35 Å and 4 Si at 2.37 to 2.57 Å. Those two atoms are 2.37 Å apart. Its largest moments, in μB, are 0.97 on Ti and 0.10 on C.", "energy_eV": {"HSE06": -2236.822}, "of_which_Kumagai_Oba_correction_eV": 0.407}], "search": {"charges_tried": [-2, -1, 0, 1, 2, 3, 4, 5, 6], "r2SCAN_relaxations_in_the_small_cell": 518, "r2SCAN_relaxations_in_the_main_cell": 59, "HSE06_relaxations": 34}, "host_crystal": {"lattice": "relaxed in r²SCAN", "primitive_cell_Å": ["3.0775 0.0000 0.0000", "-1.5388 2.6652 0.0000", "0.0000 0.0000 10.0765"], "atoms_Å": ["Si 0.0000 0.0000 10.0762", "Si 0.0000 0.0000 5.0380", "Si 0.0000 1.7768 2.5194", "Si 1.5388 0.8884 7.5577", "C 0.0000 0.0000 1.8885", "C 0.0000 0.0000 6.9268", "C 0.0000 1.7768 4.4143", "C 1.5388 0.8884 9.4526"], "static_permittivity_in_r2SCAN_xx_yy_zz": [9.7, 9.7, 10.4], "supercells": {"small": {"atoms": 96, "nearest_image_Å": 10.7}, "main": {"atoms": 160, "nearest_image_Å": 12.3, "matrix": [[0, 4, 0], [2, -1, -1], [-5, -2, 0]], "k_point": [0.188, 0.145, 0.25]}, "large": {"atoms": 320, "nearest_image_Å": 15.9}}}, "notes_on_the_results": {"notes_with_values_in_HSE06_unless_they_name_another_method": ["Si_C–Ti_Si(+3) has another spin within 0.1 eV, so its spin is undecided."]}, "run_times": ["search of many r²SCAN relaxations, four at a time, in the small cell, 11 runs (96 atoms): 480 to 1,951 s each on 16 vCPUs (AMD EPYC, Intel Xeon).", "r²SCAN relaxation, in the main cell, 63 runs: 24 to 200 s each on 8 vCPUs (AMD EPYC, Intel Xeon).", "HSE06 band edges, in the primitive cell (8 atoms): 8 s on 32 vCPUs (AMD EPYC).", "r²SCAN band edges, in the primitive cell, 2 runs (8 atoms): 6 to 10 s each on 32 vCPUs (AMD EPYC).", "HSE06 relaxation, in the main cell, 35 runs: 5 to 14 s each on one H100.", "r²SCAN single point, in the main cell on 2×2×2 k-points, 40 runs: 35 to 123 s each on 16 vCPUs (AMD EPYC, Intel Xeon).", "r²SCAN single point, in the main cell, 17 runs: 21 to 61 s each on 8 vCPUs (AMD EPYC).", "r²SCAN relaxation, in the large cell: 31 s on 32 vCPUs (AMD EPYC).", "r²SCAN relaxation, in the large cell, 4 runs: 5 to 8 s each on one H100."]}